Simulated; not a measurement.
{"formula": "LiGaV4O8", "space_group": "I-4", "property": "lattice thermal conductivity", "of": {"temperature_K": 600}, "method": {"name": "the phonons' Boltzmann equation with three-phonon, four-phonon and isotope scattering but none by spins, and wave-like tunnelling between branches, on forces from r²SCAN+U", "program": "The DFT code, phono3py 4.13 and FourPhonon 1.3, with our own scripts for the force constants", "known_error": "Our test against measurement left out runs that failed such a check."}, "notes": ["The crystal is taken as perfectly ordered, and any mixing of its elements on one kind of site, as in a solid solution, would usually lower the conductivity, and greatly if their masses differ widely.", "An element's sites are numbered in the order in which the structure lists them.", "Wavevectors q are in the reciprocal axes of the conventional cell.", "The remaining notes are on the crystal's structure and ground state.", "In our tests on oxides, the gap in r²SCAN with a U missed measured ones by 0.5 eV on average, and was about as often too wide as too narrow.", "r²SCAN+U can choose the wrong magnetic order, or give one to a crystal that really has none.", "With a U, an order of the d orbitals can distort a crystal far more than it really does."], "caution": "Some of these results are doubtful; see the notes after them.", "structure": {"cell": {"a": 5.921, "c": 8.261}, "sites": [["Li", "2a", 0, 0, 0], ["Ga", "2c", 0, 0.5, 0.25], ["V", "8g", 0.0002, 0.2564, 0.6296], ["O", "8g", 0.0054, 0.2408, 0.3806], ["O", "8g", 0.009, 0.7306, 0.8646]], "relaxed_in": "r²SCAN+U (U = 1 eV on V)", "starting_structure": "a guess, made by putting other elements into another crystal's structure, and relaxing or resizing it with learned potentials"}, "values": {"conductivity_W_per_m_K": null}, "ground_state": {"method": "r²SCAN+U", "program": "dft", "energy_above_hull_meV_per_atom": 3, "magnetic_order": "antiferromagnetic"}, "notes_on_the_results": {"notes": ["The conductivity isn't settled, since the fitted force constants miss the cubic forces by 26.8%, where the limit is 25%. That is a failure of the fit, which in a magnet or a metal can come of the electrons changing their state as the atoms move.", "The solution itself came to 11.7 W/(m K), as a mean over directions. That and the figures below may be far off, and count as no values. The force constants were fitted to the forces in 50 randomly displaced supercells, with Born charges found by perturbation theory with PBEsol+U, on the crystal as relaxed in that, with a U of 2.4 eV on V.", "By direction, the solution came to 11.3 W/(m K) in the plane of a and b, and 12.6 along c.", "The forces are those of the antiferromagnetic state that was calculated, at 0 K. Its spins or orbitals then have less symmetry than the crystal, so the fit averages the force constants over their domains, and misses the harmonic forces by 3.2%. Heat that the spins carry is left out, and so is their scattering of phonons. That scattering would lower the lattice's part, above all where the spins are disordered. In our test at 300 K, MnF₂, MnO and MnTe, and NiO and Fe₂O₃ with a U, came out at 0.7 to 1.4 times their measured conductivities, but Cr₂O₃ at 3.4 times.", "The heat capacity is 3.68 MJ/(m³ K). In displacements as large as classical thermal motion's, the cubic forces are 24% of the harmonic ones. The strongest bonds set that figure, which says little of a loosely held atom. Over all the modes, most of which carry little heat, the phonons' widths are on average 1.7% of their frequencies. Four-phonon collisions make 7% of the scattering of those that carry the heat.", "Half of the heat is carried by phonons below 81 cm⁻¹, and nine tenths below 160, in a spectrum that reaches 697. Half is carried by free paths of over 57 nm, in modes that hold 0.64% of the heat capacity. Half is carried by phonons that are faster than 3.8 km/s, and half by those that live longer than 14 ps. These medians follow whichever modes still carry the heat, so more scattering can raise them.", "By frequency, 24% of the heat is carried below 50 cm⁻¹, and from there, in steps of 25 cm⁻¹, the shares are 19, 22, 14, 10, 3, 2 and 2%, with 5% above 225. By branch, counted from the lowest at each wavevector, the first 6 carry 29, 38, 24, 1, 1 and 1%, and the other 36 together 6%.", "These are the 8 modes with the largest shares of the heat on this mesh of 490 wavevectors, each with its number of equivalent wavevectors, its frequency, speed and lifetime, and their joint share: branch 3 at q = (1/7, 0, 1/5), ×8, 86 cm⁻¹, 7.2 km/s, 15 ps, 5.0%; branch 2 at q = (1/7, 0, 0), ×4, 34 cm⁻¹, 4.2 km/s, 65 ps, 4.4%; branch 3 at q = (1/7, 0, 0), ×4, 59 cm⁻¹, 7.2 km/s, 22 ps, 4.2%; branch 2 at q = (1/7, 0, 1/5), ×8, 47 cm⁻¹, 4.1 km/s, 36 ps, 3.9%; branch 1 at q = (1/7, 0, 0), ×4, 30 cm⁻¹, 3.9 km/s, 57 ps, 3.2%; branch 1 at q = (0, 0, 1/5), ×2, 36 cm⁻¹, 4.3 km/s, 77 ps, 2.8%; branch 2 at q = (0, 0, 1/5), ×2, 36 cm⁻¹, 4.3 km/s, 77 ps, 2.8%; branch 2 at q = (1/7, 1/7, 1/5), ×8, 59 cm⁻¹, 4.1 km/s, 27 ps, 2.6%. The modes nearest Γ also stand for the longer waves that the mesh misses, so their shares, and those of the lowest frequencies, depend on the mesh.", "It would be 7% higher without four-phonon scattering, the same with one isotope of each element, and the same by relaxation times, which treat every collision as resisting the flow. Tunnelling between modes gives 4% of it, or 0.45 W/(m K), which is left out of the shares of the heat above. Our own correction for the longest sound waves, which phono3py's mesh samples poorly, gives 16% of the conductivity. In grains of 100 nm, whose walls scatter every phonon, it is 6.99 W/(m K), or 59% as much. That includes 0.46 W/(m K) of tunnelling, which was calculated again with the walls' scattering added to the modes' widths. Of the heat in those grains, tunnelling aside, half is carried below 101 cm⁻¹ and nine tenths below 205, and the lowest three branches carry 83%. With tunnelling, the conductivity within such a grain is 6.89 W/(m K) along a, 6.89 along b and 7.19 along c. Tunnelling isn't calculated again for the mean values without four-phonon scattering and with one isotope of each element, but is held at 0.45 W/(m K).", "By the fitted force constants, the lowest optical mode at Γ is 176 cm⁻¹, with 83% of its kinetic energy on V and 16% on O (13% on O2); and the lowest mode of the waves that double the cell, at q = (1/2, 0, 1/2), is 109 cm⁻¹, with 58% of its kinetic energy on V, 29% on O (15% on O2 and 14% on O1) and 13% on Ga. A mode can be low because its atoms are heavy, so these shares needn't show which atom is held most loosely.", "A separate calculation of its harmonic spectrum, by frozen waves, found no imaginary mode at its own wavevectors.", "The remaining notes are on the crystal's structure and ground state.", "The crystal's relaxation began in space group F-43m with 14 atoms in the primitive cell, and didn't keep that symmetry."]}, "run_times": {"this_property": ["Drawing of randomly displaced supercells: 3 s on 4 vCPUs (AMD EPYC).", "r²SCAN+U single point, 54 runs (spin-polarised): from 38 s (112 atoms, 4 k-points) to 14 min (140 atoms, 2×2×2 k-mesh) on 16 vCPUs, summing to 2.9 h.", "PBEsol+U single point, 2 runs (28 atoms, 36 k-points, spin-polarised): 28 to 30 s each on 4 vCPUs (Intel Xeon).", "PBEsol+U search for the lowest filling of the orbitals (28 atoms, 8 k-points, spin-polarised, light settings): 2.7 min on 4 vCPUs (Intel Xeon).", "PBEsol+U relaxation, 2 runs (28 atoms, spin-polarised): 15 s (36 k-points, 8 steps) and 54 s (150 k-points, 2 steps) on 16 vCPUs.", "PBEsol+U single point with band energies, 3 runs (28 atoms, 150 k-points, spin-polarised): from 26 s (bands at 30 k-points) to 77 s (bands at 99 k-points) on 16 vCPUs, summing to 2.5 min.", "PBEsol+U DFPT permittivity and Born charges with their ground state (28 atoms, 90 k-points, further k-points of its own for the field's response, spin-polarised): 4.0 min on 16 vCPUs (AMD EPYC).", "phono3py and FourPhonon, phonon Boltzmann transport with three-phonon scattering and randomly sampled four-phonon processes, after a fit of force constants to given forces (14 atoms, 490 three-phonon q-points): 4.7 min on 16 vCPUs (AMD EPYC).", "Together these used 50 vCPU-hours."]}}